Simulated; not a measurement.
{"formula": "RbNa2NpCl6", "space_group": "R3", "property": "refractive index and optical absorption", "method": {"name": "r²SCAN+rVV10 by independent particles, moved to HSE06's gap, without excitons, local fields, phonons or spin–orbit coupling", "program": "dft", "known_error": "We have no test on magnets, and in our tests on 54 other crystals with direct gaps over 1.2 eV, it missed the refractive index measured below the gap by 3% on average."}, "notes": ["In a magnet one shift for all transitions is crude, and those within an ion's own shell, which colour many such crystals, are missing. With Np, spin–orbit coupling could lower the edge by anything from almost nothing to about 1.2 eV, and no value from this spectrum is corrected for that. If p, d or f levels of Np form a band edge, spin–orbit coupling mixes them, which can brighten a weak or forbidden transition, though not one that parity forbids, and can shrink the spread between polarisations. r²SCAN+rVV10 misplaces the f levels of Np, so the transitions from or to them are unreliable.", "Spin–orbit coupling, which is left out, splits a partly filled f shell, and may change the gap and this spectrum markedly.", "The onsets share the error of HSE06's gap. We have no test on such magnets, and in our tests on four magnetic dioxides of actinides HSE06 missed the measured gap by 0.3 eV on average.", "The remaining notes are on the crystal's structure and ground state.", "A partly filled 5f shell has several states in r²SCAN, and a calculation can end in one that is up to 0.1 eV per atom above the lowest, with another gap and another ranking of the magnetic orders.", "The ground state's moments on neptunium are the spins alone, without the orbital moments that spin–orbit coupling brings. The real moments on neptunium, and their order, may be quite different, or they may vanish.", "r²SCAN puts the filled 5f levels of neptunium too high and the empty ones too low, so the real gap may be much wider than r²SCAN's, as it was by 1.5 to 2 eV in our tests of three dioxides.", "r²SCAN+rVV10 can choose the wrong magnetic order, or give one to a crystal that really has none."], "caution": "Some of these results are doubtful; see the notes after them.", "structure": {"cell": {"a": 7.171, "c": 19.383}, "sites": [["Rb", "3a", 0, 0, 0], ["Na", "3a", 0, 0, 0.2105], ["Na", "3a", 0, 0, 0.7242], ["Np", "3a", 0, 0, 0.5265], ["Cl", "9b", -0.0025, 0.322, 0.1269], ["Cl", "9b", 0.1006, 0.7497, 0.2894]], "relaxed_in": "r²SCAN+rVV10", "starting_structure": "a calculated one from the Alexandria database"}, "values": {"refractive_index_at_long_wavelengths": 1.62, "electronic_permittivity": 2.63, "refractive_index_at_589_nm": 1.64, "refractive_index_at_589_nm_by_polarisation": {"across c": 1.64, "along c": 1.65}, "birefringence_at_long_wavelengths": 0.011, "birefringence_at_589_nm": 0.015, "abbe_number": 45, "onset_of_direct_absorption_at_1_per_μm_eV": 5.18, "onset_above_band_gap_eV": 1.33, "onset_of_direct_absorption_at_10_per_μm_eV": 5.3, "direct_absorption_at_589_nm_per_μm": 0, "efficiency_of_an_ideal_solar_cell_0.5_μm_thick_by_direct_absorption_percent": 0.0}, "ground_state": {"method": "r²SCAN+rVV10", "program": "dft", "energy_above_hull_meV_per_atom": 62, "magnetic_order": "ferromagnetic", "kind_of_order_is_decided_in_this_method": false}, "notes_on_the_results": {"notes": ["Every transition is moved up by 1.91 eV, which makes the least direct gap 3.85 eV, as in HSE06. That is also its band gap.", "The transition across r²SCAN+rVV10's least direct gap, at Γ, is forbidden or nearly so: its Kane energy 2|p|²/m is under 0.01 eV. No transition at that point up to 3.0 eV higher has a mean Kane energy of 1 eV.", "Direct absorption that is under 1 per μm, but can still matter in a thick piece, begins at the least direct gap of 3.85 eV.", "Some polarisation reaches 1 per μm at 4.10 eV, but from 4.15 to 5.16 eV none does, and only at 5.29 eV do they all. By axis, it is first reached at 5.29 eV across c and 4.10 eV along c. In between, the strongest absorption falls back to 0.00 per μm, at 4.41 eV.", "Up to 11 eV, the mean ε₂, smoothed by 0.1 eV, has peaks of 1.4 at 5.5 eV and 2.6 at 8.8 eV.", "A weaker band lies below the main absorption, and the onset at 1 per μm may be either's.", "The remaining notes are on the crystal's structure and ground state.", "The magnetic order is undecided, since the lowest states are too close to rank with confidence. The spins lie 7.2 Å or more apart and hardly couple, so they would be paramagnetic at all but the lowest temperatures."]}, "run_times": {"this_property": ["HSE06 single point with band energies, 2 runs (10 atoms, 3×3×3 k-mesh, bands at 3 k-points, spin-polarised): 2.2 to 3.8 min each on 16 vCPUs (Intel Xeon).", "PBEsol+U single point, 3 runs (10 atoms, 2×2×2 k-mesh, spin-polarised): 21 to 37 s each on 4 vCPUs (Intel Xeon), summing to 86 s.", "PBEsol+U search for the lowest filling of the orbitals (10 atoms, 2×2×2 k-mesh, spin-polarised, light settings): 78 s on 4 vCPUs (Intel Xeon).", "r²SCAN+rVV10 single point with independent-particle optics, 2 runs (10 atoms, 162 k-points, spin-polarised): 85 s (1 k-point for the optics, 31 empty bands) and 9.7 min (64 empty bands, k·p interpolation between the k-points) on 16 vCPUs (Intel Xeon).", "Together these used 4.7 vCPU-hours."]}}